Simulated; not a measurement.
{"formula": "Ho2Co12P7", "space_group": "P-6", "property": "relaxed structure and formation energy", "method": {"name": "r²SCAN", "program": "our DFT code", "known_error": "On magnetic metals in our tests, it missed measured formation enthalpies by 0.08 eV per atom and volumes by 2% on average. Its competing phases and elements may have used any of our builds. Put on one zero, their energies agreed within 0.13 meV per atom in nine of ten, but about one magnetic run in fifty ended in another state."}, "notes": ["A learned potential took the relaxation's first steps, and DFT finished it. No distortion of lower symmetry was looked for, except any that an order of spins or orbitals brings, so the crystal may be unstable against one.", "The hull is built from a list of measured and predicted phases of these elements, in the same method. Most of those were relaxed by a learned potential and then loosely by DFT, which in a few left the potential's cell as it was.", "The states at the Fermi level are averaged over about 0.1 eV.", "A label such as Ho1 counts that element's sites, in the structure's order.", "Our list of phases has no other structure of this formula, so none was compared.", "Ho is calculated as trivalent, with its 4f electrons held in the core, so their moment and levels are left out. Its PAW file is pslibrary's, regenerated with an added f projector that was set by agreement with VASP.", "Holding 4f in the core leaves false steps in formation energy from one lanthanide to the next. The energy above the hull mostly cancels these steps. r²SCAN puts the magnetic metals Cr, Fe and Co too low in energy beside many of their compounds, so one that has been made can seem unstable, most of all where that element is among its competing phases. In our tests, the formation energies of CoSb, Co₂P, Zr₂Co, HfCo₂, FeGe, FeSi and Cr₃Si lay about 0.1 to 0.2 eV per atom above measured ones, but those of Pt's alloys with Cr or Fe (CrPt₃, FePt, FePt₃ and Fe₃Pt) lay about as far below. A frozen 4f shell overstates the lanthanides' contraction.", "r²SCAN can give a metal moments that are too large, or that the real one lacks, and can choose the wrong order."], "values": {"formation_energy_eV_per_atom": -0.742, "energy_above_hull_meV_per_atom": 1, "band_gap_eV": 0.0, "states_at_fermi_level_per_eV_per_atom": 0.4, "unenhanced_sommerfeld_coefficient_mJ_per_K2_per_mol_of_atoms": 0.94, "density_g_per_cm3": 8.46, "volume_Å3_per_atom": 11.72, "magnetic_order_without_4f_moments": "ferromagnetic", "kind_of_order_is_decided_in_this_method": true, "net_moment_without_4f_moments_μB_per_formula_unit": 6.91, "dimensions_of_bonding": 3, "is_polar": false, "nearest_neighbours_Å": {"Co–P": 2.11, "Ho–P": 2.8}, "neighbours": {"Ho1 and Ho2": "6 P at 2.80 to 2.82 Å, 12 Co at 2.90 to 3.41 Å and 2 Ho at 3.58 Å [HoP₆ trigonal prism; 3 more P at 3.68 to 3.69 Å]", "Co1 and Co3": "4 P at 2.22 to 2.29 Å, 5 Co at 2.47 to 2.71 Å and 3 Ho at 2.90 to 3.15 Å [CoP₄ tetrahedron, angles 104 to 114°]", "Co2": "4 P (1 at 2.11, 1 at 2.17 and 2 at 2.27 Å), 7 Co (1 at 2.47, 2 at 2.54 and 4 at 2.65 Å) and 1 Ho at 3.04 Å [CoP₄ tetrahedron, angles 99 to 114°]", "Co4": "5 P (1 at 2.23, 2 at 2.48 and 2 at 2.50 Å) and 7 Co (1 at 2.58, 4 at 2.65 and 2 at 2.71 Å)", "P1": "9 Co (3 at 2.11 and 6 at 2.50 Å)", "P2": "7 Co at 2.17 to 2.48 Å and 2 Ho at 2.80 Å", "P3": "7 Co at 2.23 to 2.29 Å and 2 Ho at 2.82 Å"}, "lowest_mixture_of_other_formulas": [{"formula": "HoCo5P3", "space_group": "Pnma", "share_of_atoms": 0.857, "formation_energy_eV_per_atom": -0.79, "structure_is_from": "the Materials Project"}, {"formula": "Co2P", "space_group": "Fm-3m", "share_of_atoms": 0.143, "formation_energy_eV_per_atom": -0.455, "structure_is_by_analogy": true}], "energy_above_that_mixture_meV_per_atom": 1}, "structure": {"cell": {"a": 8.905, "c": 3.584}, "sites": [["Ho", "1a", 0, 0, 0], ["Ho", "1d", "1/3", "2/3", 0.5], ["Co", "3j", 0.0986, 0.3931, 0], ["Co", "3j", 0.3937, 0.2143, 0], ["Co", "3k", 0.0488, 0.7662, 0.5], ["Co", "3k", 0.54, 0.1087, 0.5], ["P", "1e", "2/3", "1/3", 0], ["P", "3j", 0.0759, 0.6304, 0], ["P", "3k", 0.2629, 0.0412, 0.5]], "relaxed_in": "r²SCAN", "before_relaxation": {"source": "a calculated one from the Materials Project", "space_group": "P-6", "cell": {"a": 8.916, "c": 3.577}, "sites": [["Ho", "1a", 0, 0, 0], ["Ho", "1d", "1/3", "2/3", 0.5], ["Co", "3j", 0.0993, 0.393, 0], ["Co", "3j", 0.3939, 0.2139, 0], ["Co", "3k", 0.0484, 0.7664, 0.5], ["Co", "3k", 0.5386, 0.1056, 0.5], ["P", "1e", "2/3", "1/3", 0], ["P", "3j", 0.0752, 0.6298, 0], ["P", "3k", 0.2629, 0.041, 0.5]]}}, "notes_on_the_results": {"notes": ["Through its 6 P, each Ho shares faces with 2 Ho, edges with 12 Co, and corners with 18 Co. Through their 4 P, Co1 and Co3 each share edges with 3 Ho and 5 Co, and corners with 2 Ho and 14 Co (Co–P–Co 104 to 146°). Through its 4 P, Co2 shares edges with 1 Ho and 7 Co, and corners with 4 Ho and 12 Co (Co–P–Co 104 to 146°). Through its 5 P, Co4 shares edges with 1 Ho and 11 Co, and corners with 4 Ho and 12 Co (Co–P–Co 112 to 139°).", "The formation energy is relative to hcp Ho (taken without spin, though weak 5d moments would lower that metal by about 20 meV per atom in r²SCAN with 4f frozen), ferromagnetic fcc Co (lower in r²SCAN than its usual form) and black P (measured enthalpies usually start from red P or else from white P, which lies higher).", "The Co₂P in the mixture lies 50 meV per atom below a measured form, which is in space group Pnma (COD 9009202).", "The relaxed crystal is itself among the listed phases, one from the Materials Project, and the Materials Project or the COD lists a sample in its space group."]}, "run_times": {"relaxation_and_ground_state": ["The learned potential PET-OMat, first guess at the structure, which DFT may not use (21 atoms): 7 s on 4 vCPUs (AMD EPYC).", "Our DFT code, r²SCAN single point (21 atoms, 63 k-points, spin-polarised): 42 s on 4 vCPUs (AMD EPYC).", "Our DFT code, r²SCAN single point, 18 runs: from 12 s (21 atoms, 275 k-points, light settings) to 7.5 min (42 atoms, 216 k-points, spin-polarised, light settings) on 16 vCPUs (AMD EPYC), summing to 34 min.", "Our DFT code, r²SCAN relaxation, 2 runs (spin-polarised, 7 steps): 57 s (21 atoms, 275 k-points) and 4.3 min (42 atoms, 84 k-points) on 16 vCPUs (AMD EPYC).", "Our DFT code, r²SCAN single point with band energies (21 atoms, 504 k-points, bands at 132 k-points, spin-polarised): 82 s on 16 vCPUs (AMD EPYC).", "Together these used 11 vCPU-hours."]}}